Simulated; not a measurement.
{"series": "the vacancy at site 161 in a stack of SiO₂ on Si(110), and in stacks of the same bonding, by the channel's share of Ge", "what_changes": "the channel's share of Ge", "about": "These values are gathered from the members' own records, and the series may have further members that aren't given here. A pair of members is compared in the methods that have both. The methods disagree on it if two put it in opposite orders, each by more than any stated margin, and it's otherwise too close to tell if one is within that margin. Signs are counted likewise. A percentage is null where the mean size is within the margin. Agreement between methods doesn't show that they're right.", "quantities": [{"quantity": "the formation energy of charge 0, in eV, with atoms exchanged with their elements", "methods_and_checks": ["Plane-wave PAW DFT, with waves that fade out about a cutoff of 510 eV and end at 561, the one k-point (¼, ¼, ¼) and 0.01 eV of Gaussian smearing. The meta-GGA r²SCAN and the screened hybrid HSE06 each relaxed all the atoms, at a fixed lattice. Each cell is a periodic stack of 200 to 350 atoms or so, and a charge's images are corrected for in a model of layered dielectrics. Each charge has the lowest form that a search found near that site with the charge kept at the defect. Where a level lies outside the stack's gap, one of its charges is only metastable, and may lie several eV over a form that gives its carrier to the bands. A layer's band edges are calculated apart, in the same functional on a k-mesh, and lined up by the potential at its inner atoms. They are the bulk material's, and lack a thin layer's confinement, though a monolayer's are those of the lone sheet. A crystal's have r²SCAN's shift from spin–orbit coupling, which nothing else has, and a glass's lie in the tails of its bands. Against 10 measured levels of dangling bonds at Si and SiC under SiO₂, HSE06 was 0.58 eV off on average (28% of the gap). That failed our check, as it did no better between like cases than predicting no change. On Si its +1/0 levels were on average 0.31 eV too low (28%), and its 0/−1 levels 0.13 eV too high (12%). On SiC those of a C adatom over a second-layer C, which may not be the measured centre, were 2.01 eV too high (62%). Against 46 measured levels of main-group defects in bulk crystals, placed in the middle of such stacks' channels, HSE06 gave a value for 43, and was 0.13 eV off on average (7% of the gap). That missed our marks, but beat predicting no change between like cases. Against 24 measured levels of transition metals placed likewise, HSE06 was 0.18 eV off on average (13% of the gap). That passed our check. Against 9 measured levels in insulators, which are less surely assigned, HSE06 gave a value for 7, and was 0.54 eV off on average (8% of the insulator's calculated gap), mostly too low. That missed our marks, but beat predicting no change between like cases. Against 36 measured valence offsets at insulators, HSE06 was 0.73 eV off on average (36% of their size), mostly too low. That missed our marks, but beat predicting no change between like cases. HSE06's isotropic hyperfine couplings were a median of 22% from 9 measured ones. That missed our marks, but beat predicting no change between like cases."], "members": [{"member": "0%: a vacancy of O, 0.2 Å into the amorphous SiO₂ from interface 1, Si(110) under SiO₂ (at O161, which was bonded to two Si), from the valence edge of Si", "note": "A cell of twice the area moves HSE06's energy of charge +2 by +0.21 eV, so the values aren't converged to better than that.", "HSE06": 4.43, "HISS": 4.81, "r²SCAN": 4.58}, {"member": "25%: a vacancy of O, 0.3 Å into the amorphous SiO₂ from interface 1, strained Si₀.₇₅Ge₀.₂₅(110) under SiO₂ (at O161, which was bonded to two Si), from the valence edge of Si₀.₇₅Ge₀.₂₅", "note": "In HSE06 these atoms have left their sites in the clean stack, by up to 2.3 Å: in charge −1 and −2, O205. The energies and levels of such a charge include that rearrangement.", "HSE06": 4.42, "HISS": 4.81, "r²SCAN": 4.58}], "agreement": {"margin": 0.05, "all methods": {"on_each_member's_sign": {"agree": 2, "disagree": 0}, "on_each_pair's_order": {"agree": 0, "disagree": 0, "too_close_to_tell": 1}}, "HISS against HSE06": {"on_each_member's_sign": {"agree": 2, "disagree": 0}, "on_each_pair's_order": {"agree": 0, "disagree": 0, "too_close_to_tell": 1}, "mean_difference": 0.385, "mean_absolute_difference_as_percent_of_the_mean_size": 8.7, "mean_absolute_difference_in_changes_between_members_as_percent_of_their_mean_size": null}, "r²SCAN against HSE06": {"on_each_member's_sign": {"agree": 2, "disagree": 0}, "on_each_pair's_order": {"agree": 0, "disagree": 0, "too_close_to_tell": 1}, "mean_difference": 0.155, "mean_absolute_difference_as_percent_of_the_mean_size": 3.5, "mean_absolute_difference_in_changes_between_members_as_percent_of_their_mean_size": null}}}]}